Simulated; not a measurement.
{"formula": "ReSbO2F8", "space_group": "P2_1/c", "property": "Mössbauer parameters", "of": {"nucleus": "121Sb"}, "method": {"name": "r²SCAN+rVV10", "program": "dft", "known_error": "In our tests its isomer shifts missed 16 measured ones by 0.5 mm/s on average, and its quadrupole couplings missed 83 measured ones of various elements, three of them Sb's, by 10% in the median."}, "notes": ["The parameters are for atoms at rest. Velocities are for the γ ray of 37.13 keV. The coupling is eQVzz, for the ground level's tabulated quadrupole moment Q of −543 mb (Stone, IAEA, INDC(NDS)-0833, 2021). A site's number counts its element's sites in the structure's order.", "The isomer shift is against InSb, from the density at the nucleus by a straight line that is fitted to the measured shifts of 16 sites. In our tests that line put InSb itself at +0.47 mm/s, and not at zero. How well it ranks similar crystals hasn't been tested.", "Spin–orbit coupling is left out, which can move the gradients at and beside Re and Sb. In our tests it moved some heavy elements' by next to nothing, and Bi's in Bi₂Se₃ by over half.", "The remaining notes are on the crystal's structure and ground state.", "The gap of a halide in r²SCAN+rVV10 is typically 25 to 35% too narrow, by our tests.", "With spin–orbit coupling a gap in r²SCAN+rVV10 is usually too narrow, so it needn't be nearer the real one than the gap without."], "caution": "The crystal's structure or ground state is in some doubt; see the notes after the results.", "values": {"sites": {"Sb1": {"isomer_shift_mm_per_s": 9.6, "quadrupole_coupling_mm_per_s": -9.35, "Vzz_1e21_V_per_m2": 21.3, "asymmetry": 0.17, "Vzz_axis": "towards a neighbouring F"}, "Sb2": {"isomer_shift_mm_per_s": 9.58, "quadrupole_coupling_mm_per_s": -10.07, "Vzz_1e21_V_per_m2": 23.0, "asymmetry": 0.08, "Vzz_axis": "towards a neighbouring F"}}, "mean_isomer_shift_mm_per_s": 9.59}, "structure": {"cell": {"a": 5.381, "b": 9.828, "c": 12.242, "beta": 98.64}, "sites": [["Re", "4e", 0.3441, 0.2387, 0.2227], ["Sb", "2a", 0, 0, 0], ["Sb", "2c", 0, 0, 0.5], ["O", "4e", 0.4121, 0.1731, 0.8395], ["O", "4e", 0.4979, 0.0926, 0.2503], ["F", "4e", 0.0237, 0.1852, 0.2352], ["F", "4e", 0.0803, 0.5804, 0.6396], ["F", "4e", 0.1101, 0.0949, 0.6413], ["F", "4e", 0.1912, 0.6516, 0.0509], ["F", "4e", 0.2013, 0.1603, 0.0552], ["F", "4e", 0.2711, 0.0729, 0.4407], ["F", "4e", 0.2829, 0.5786, 0.4551], ["F", "4e", 0.4472, 0.6784, 0.861]], "relaxed_in": "r²SCAN+rVV10", "starting_structure": "a measured one from the Crystallography Open Database"}, "ground_state": {"method": "r²SCAN+rVV10", "program": "dft", "energy_above_hull_meV_per_atom": 0, "magnetic_order": "none"}, "notes_on_the_results": {"notes": ["By Löwdin's projections, Sb1's valence shell holds 0.88 s and 1.46 p electrons, of which the p orbital along the axis of Vzz holds 0.49 electrons, and the two across it 0.48 each on average; Sb2's valence shell holds 0.88 s and 1.45 p electrons, of which the p orbital along the axis of Vzz holds 0.49 electrons, and the two across it 0.48 each on average. These counts move charge from anions to cations, so they compare only between sites with like neighbours, and to about 0.03 electron. In our tests an imbalance of under 0.2 electron followed the gradient poorly. In a few test crystals an s electron was worth about −19 mm/s of shift, and a p electron +1.", "The remaining notes are on the crystal's structure and ground state.", "Its volume ends 5% smaller than in the measured structure from which it began. The calculation leaves out thermal and zero-point expansion.", "The ground state's band edges weren't searched for again with spin–orbit coupling, so its gap with that may be too wide."]}, "run_times": {"this_property": ["r²SCAN+rVV10 single point with electric field gradients (48 atoms, 72 k-points): 35 s on 16 vCPUs (AMD EPYC).", "r²SCAN+rVV10 single point (48 atoms, 72 k-points): 54 s on 16 vCPUs (AMD EPYC).", "Together these used 24 vCPU-minutes."]}}